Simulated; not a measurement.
{"formula": "TaNbFe", "space_group": "I4mm", "property": "relaxed structure and formation energy", "method": {"name": "r²SCAN", "program": "dft", "known_error": "On magnetic metals in our tests, it missed measured formation enthalpies by 0.08 eV per atom and volumes by 2% on average. Its competing phases and elements may have used any of our builds. Put on one zero, their energies agreed within 0.13 meV per atom in nine of ten, but about one magnetic run in fifty ended in another state."}, "notes": ["A learned potential took the relaxation's first steps, and DFT finished it. No distortion of lower symmetry was looked for, except any that an order of spins or orbitals brings, so the crystal may be unstable against one.", "The values with spin–orbit coupling rest on a further run, with no atom moved and the spins started along c. All the others leave it out.", "The hull is built from a list of measured and predicted phases of these elements, in the same method. Most of those were relaxed by a learned potential and then loosely by DFT, which in a few left the potential's cell as it was.", "In our tests the cohesive energies of 22 transition metals missed by 0.4 eV per atom on average, and a compound carries its elements' errors in proportion.", "The states at the Fermi level are averaged over about 0.1 eV.", "The formation energy is relative to bcc Ta, bcc Nb and ferromagnetic bcc Fe.", "Our list of phases has no other structure of this formula, so none was compared.", "r²SCAN puts the magnetic metals Cr, Fe and Co too low in energy beside many of their compounds, so one that has been made can seem unstable, most of all where that element is among its competing phases. In our tests, the formation energies of CoSb, Co₂P, Zr₂Co, HfCo₂, FeGe, FeSi and Cr₃Si lay about 0.1 to 0.2 eV per atom above measured ones, but those of Pt's alloys with Cr or Fe (CrPt₃, FePt, FePt₃ and Fe₃Pt) lay about as far below.", "r²SCAN can give a metal moments that are too large, or that the real one lacks, and can choose the wrong order."], "values": {"formation_energy_eV_per_atom": 0.014, "energy_above_hull_meV_per_atom": 75, "cohesive_energy_eV_per_atom": 6.34, "band_gap_eV": 0.0, "states_at_fermi_level_per_eV_per_atom": 0.44, "unenhanced_sommerfeld_coefficient_mJ_per_K2_per_mol_of_atoms": 1.04, "density_g_per_cm3": 11.49, "volume_Å3_per_atom": 15.88, "magnetic_order": "ferromagnetic", "kind_of_order_is_decided_in_this_method": true, "net_moment_μB_per_formula_unit": 0.82, "formation_energy_with_spin_orbit_eV_per_atom": 0.008, "band_gap_with_spin_orbit_eV": 0.0, "states_at_fermi_level_with_spin_orbit_per_eV_per_atom": 0.45, "dimensions_of_bonding": 3, "is_polar": true, "nearest_neighbours_Å": {"Ta–Fe": 2.67, "Nb–Fe": 2.69}, "neighbours": {"Ta": "4 Fe at 2.67 Å, 5 Nb (4 at 2.88 and 1 at 3.07 Å) and 4 Ta at 3.11 Å", "Nb": "4 Fe at 2.69 Å, 5 Ta (4 at 2.88 and 1 at 3.07 Å) and 4 Nb at 3.11 Å", "Fe": "4 Ta at 2.67 Å, 4 Nb at 2.69 Å and 4 Fe at 3.11 Å"}, "lowest_mixture_of_other_formulas": [{"formula": "Ta7Fe6", "space_group": "R-3m", "share_of_atoms": 0.333, "formation_energy_eV_per_atom": -0.089, "structure_is_from": "the Materials Project"}, {"formula": "Ta6Fe7", "space_group": "R-3m", "share_of_atoms": 0.333, "formation_energy_eV_per_atom": -0.094, "structure_is_from": "the Materials Project"}, {"formula": "Nb", "share_of_atoms": 0.333}], "energy_above_that_mixture_meV_per_atom": 75}, "structure": {"cell": {"a": 3.112, "c": 9.842}, "sites": [["Ta", "2a", 0, 0, 0], ["Nb", "2a", 0, 0, 0.3115], ["Fe", "2a", 0, 0, 0.6536]], "relaxed_in": "r²SCAN", "before_relaxation": {"source": "a calculated one from the Alexandria database", "space_group": "I4mm", "cell": {"a": 3.128, "c": 9.741}, "sites": [["Ta", "2a", 0, 0, 0], ["Nb", "2a", 0, 0, 0.3121], ["Fe", "2a", 0, 0, 0.6533]]}}, "run_times": {"relaxation_and_ground_state": ["The learned potential PET-OMat, first guess at the structure, which DFT may not use (3 atoms): 7 s on 4 vCPUs (AMD EPYC).", "r²SCAN single point, 4 runs (3 atoms, spin-polarised): from 12 s (200 k-points) to 33 s (800 k-points, light settings) on 4 vCPUs (Intel Xeon), summing to 88 s.", "r²SCAN relaxation (3 atoms, 800 k-points, spin-polarised, 7 steps): 16 s on 4 vCPUs (Intel Xeon).", "r²SCAN relaxation, 4 runs (spin-polarised): from 10 s (6 atoms, 392 k-points, 5 steps) to 39 s (3 atoms, 4,608 k-points, 6 steps) on 16 vCPUs (Intel Xeon), summing to 76 s.", "r²SCAN single point, 11 runs: from 8 s (3 atoms, 972 k-points, light settings) to 36 s (6 atoms, 400 k-points, spin-polarised, light settings) on 4 vCPUs (Intel Xeon), summing to 3.5 min.", "r²SCAN single point, 3 runs (spin-polarised, light settings): from 14 s to 24 s (both of those: 12 atoms, 288 k-points) on 16 vCPUs (Intel Xeon), summing to 54 s.", "r²SCAN single point with band energies (3 atoms, 4,608 k-points, bands at 349 k-points, spin-polarised): 51 s on 4 vCPUs (Intel Xeon).", "r²SCAN single point with density of states (3 atoms, 3,087 k-points, spin-polarised): 73 s on 4 vCPUs (Intel Xeon).", "r²SCAN+SOC single point with density of states (3 atoms, 3,087 k-points): 49 s on 16 vCPUs (Intel Xeon).", "Together these used 77 vCPU-minutes."]}}